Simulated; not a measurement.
{"formula": "Ag2InAlTe4", "space_group": "I-4", "property": "point defect", "of": {"defect": "Te vacancy"}, "method": {"name": "DD-RSH-CAM supercell at one k-point, with the atoms held where r²SCAN+rVV10 left them after a search in PBEsol, and corrected for its size", "program": "VASP 6.6.1, with our DFT code for the band gap and the permittivities, and pydefect 0.10.1 for the correction", "known_error": "Seven anion vacancies' levels were 0.2 eV from measured ones on average."}, "notes": ["Charges from +2 to −4 were calculated, in a supercell of 48 atoms whose images lie 11.9 Å apart. There, at one mean-value k-point, away from Γ, VASP relaxed 22 defect structures with PBEsol, and then, with r²SCAN+rVV10, the best at each charge that the defect held. A relaxation stops, often at its first step in the second functional, once it is predicted to gain under 4 meV more in the first or 8 meV in the second, and that gain is counted. One that runs out of steps may have up to 50 meV left. The size correction (after Kumagai and Oba) uses a static permittivity of 10.6 to 10.9 by axis.", "Only the nearest neighbours are listed, so longer bonds may be left out.", "The remaining notes are on the crystal's structure and ground state.", "r²SCAN+rVV10 puts Cu's and Ag's filled d levels too high, so such a compound's gap is typically 0.6 to 1.1 eV too narrow, and can close.", "With spin–orbit coupling a gap in r²SCAN+rVV10 is usually too narrow, so it needn't be nearer the real one than the gap without."], "caution": "Some of these results are doubtful; see the notes after them.", "values": {"host_band_gap_eV": 1.84, "stable_charges": [2, 0, -1, -2], "transition_levels": [{"charges": "+2/0", "above_valence_band_eV": 0.48, "below_conduction_band_eV": 1.36}, {"charges": "0/-1", "above_valence_band_eV": 1.27, "below_conduction_band_eV": 0.57}, {"charges": "-1/-2", "above_valence_band_eV": 1.4, "below_conduction_band_eV": 0.44}]}, "structure": {"cell": {"a": 6.407, "c": 12.401}, "sites": [["Ag", "2a", 0, 0, 0], ["Ag", "2c", 0, 0.5, 0.25], ["In", "2b", 0, 0, 0.5], ["Al", "2d", 0, 0.5, 0.75], ["Te", "8g", 0.2374, 0.2584, 0.8693]], "relaxed_in": "r²SCAN+rVV10", "starting_structure": "a calculated one, made by putting other elements into a structure from the Materials Project or the Crystallography Open Database and relaxing it with the learned potential PET-OMat"}, "ground_state": {"method": "r²SCAN+rVV10", "program": "our DFT code", "energy_above_hull_meV_per_atom": 0, "magnetic_order": "none"}, "notes_on_the_results": {"notes": ["VASP then ran DD-RSH-CAM on eight of the defect's structures and on the perfect cell, with the atoms held. Those are the states that were stable in r²SCAN or might become so, and the hybrid hasn't tested any other charge. The valence-band top is the perfect cell's highest level, moved by r²SCAN's step from its k-point to the true top, and the gap of 1.8 eV is DD-RSH-CAM's by our DFT code. These values leave out spin–orbit coupling, which narrows the ground state's gap by 0.18 eV. DD-RSH-CAM's share of exact exchange falls from 100% at short range to 12% at long range, which is the inverse of the crystal's electronic permittivity, and is half way between at 0.4 Å.", "As the Fermi level rises through the gap, the defect's charge goes from +2 to 0, then −1, then −2. (+2/0) lies 0.48 eV above the valence-band top and 1.36 eV below the conduction-band bottom. It takes more than one electron at once (negative U), and there the charge +1 lies 0.59 eV higher. (0/−1) lies 1.27 eV above the valence-band top and 0.57 eV below the conduction-band bottom. (−1/−2) lies 1.40 eV above the valence-band top and 0.44 eV below the conduction-band bottom.", "Counting from the valence-band top, the study from r²SCAN+rVV10's energies, in HSE06's gap of 1.5 eV, has (+2/0) at 0.25 eV; (0/−1) at 0.83 eV; (−1/−2) at 1.22 eV. That puts (+2/0) 1.27 eV, (0/−1) 0.69 eV and (−1/−2) 0.30 eV below HSE06's conduction-band bottom.", "At a charge of +2, its nearest Al (at first 2.63 Å away) moves about 0.75 Å outwards, its 2 nearest Ag (at first 2.78 Å away) move about 0.65 Å outwards, and its nearest In (at first 2.80 Å away) moves about 0.85 Å outwards. At a charge of 0, one In atom nearby moves 1.0 Å towards the site, and then has 3 Te at 2.93 to 3.13 Å and 1 Al at 3.07 Å. At a charge of −1, with one unpaired electron and 53% of the atoms' spin on one In, two Te and one Al, one Ag atom nearby moves 1.4 Å towards the site, and then has 1 Al at 2.72 Å, 1 Ag at 2.75 Å, 2 Te at 2.97 to 3.03 Å and 1 In at 3.15 Å, while one other Ag atom moves 1.3 Å towards the site. At a charge of −2, one Ag atom nearby moves 1.4 Å towards the site, and then has 1 Al at 2.59 Å, 1 Ag at 2.77 Å and 2 Te at 2.96 Å, while one other Ag atom moves 1.4 Å towards the site.", "The charge −1 is stable by only 0.06 eV, which is within this method's error, so it may not be stable at all."]}, "run_times": {"this_property": ["Our DFT code, r²SCAN DFPT permittivity and Born charges with their ground state (8 atoms, 5×5×5 k-mesh, 7×7×7 k-mesh for the density and further k-points of its own for the field's response): 92 s on 16 vCPUs (AMD EPYC).", "Our DFT code, RPA@r²SCAN dielectric matrix at one q-point with its ground state (8 atoms, 4 k-points, 1,062 empty bands, 150 eV screening cutoff): 36 s on 16 vCPUs (AMD EPYC).", "Our DFT code, DD-RSH-CAM single point (8 atoms, 75 k-points): 70 s on 16 vCPUs (AMD EPYC).", "Our DFT code, DD-RSH-CAM's screened stand-in single point with band energies (8 atoms, 75 k-points, bands at 3 k-points): 1.8 min on 16 vCPUs (AMD EPYC).", "Our DFT code, r²SCAN single point, 2 runs (8 atoms): 15 s (36 k-points) and 30 s (144 k-points) on 4 vCPUs (Intel Xeon).", "Our DFT code, r²SCAN single point with band energies, 3 runs (8 atoms): from 8 s (36 k-points, bands at 3 k-points) to 37 s (36 k-points, bands at 49 k-points) on 4 vCPUs, summing to 64 s.", "Our DFT code, HSE06 single point with band energies (8 atoms, 75 k-points, bands at 3 k-points): 99 s on 16 vCPUs (AMD EPYC).", "Our DFT code, r²SCAN DFPT Γ-point phonons, permittivity and Born charges with their ground state (8 atoms, 5×5×5 k-mesh, 7×7×7 k-mesh for the density and further k-points of its own for the field's response): 2.3 min on 16 vCPUs (AMD EPYC).", "pydefect, finite-size charge corrections, 35 runs: 2 to 3 s each on 4 vCPUs, summing to 87 s.", "Its runs, timed or not, include those on the perfect crystal, and the semilocal search for the defect's structures."]}}